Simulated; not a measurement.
{"formula": "Ca8GaSn2", "space_group": "C2/m", "property": "electric field gradients and quadrupole couplings", "method": {"name": "r²SCAN", "program": "dft", "known_error": "In our tests on 74 crystals, none a known magnet or with a U, 83 quadrupole couplings lay typically 10% from the measured ones, but small ones can be far off, and in four salts with nearly degenerate d orbitals Fe's Mössbauer splittings were mostly 1.6 to 3 times too large."}, "notes": ["The gradients are for atoms at rest. Vzz is the tensor's principal value of largest size. A coupling is the size of eQVzz/h, for the isotope's tabulated quadrupole moment Q (Stone, IAEA, INDC(NDS)-0833, 2021). A site's number counts its element's sites in the structure's order.", "Spin–orbit coupling is left out, which can move the gradients at and beside Sn. In our tests it moved some heavy elements' by next to nothing, and Bi's in Bi₂Se₃ by over half.", "The gradients are those of the magnetic state, whose order, uneven filling of the orbitals or slight distortion can give a site a gradient or an asymmetry that the structure's symmetry forbids. Where it makes a site's atoms differ, the largest is given. An NQR line leaves out the hyperfine field of that order, which would split it."], "caution": "Some of these results are doubtful; see the notes after them.", "values": {"sites": {"Ca1": {"Vzz_1e21_V_per_m2": -1.42, "asymmetry": 0.42, "isotope": "43Ca", "quadrupole_coupling_size_MHz": 1.4, "highest_NQR_line_MHz": 0.294}, "Ca2": {"Vzz_1e21_V_per_m2": -1.4, "asymmetry": 0.26, "isotope": "43Ca", "quadrupole_coupling_size_MHz": 1.38, "highest_NQR_line_MHz": 0.294}, "Ca3": {"Vzz_1e21_V_per_m2": 0.98, "asymmetry": 0.42, "isotope": "43Ca", "quadrupole_coupling_size_MHz": 0.967, "highest_NQR_line_MHz": 0.203}, "Ca4": {"Vzz_1e21_V_per_m2": 2.22, "asymmetry": 0.3, "isotope": "43Ca", "quadrupole_coupling_size_MHz": 2.19, "highest_NQR_line_MHz": 0.466}, "Ga": {"Vzz_1e21_V_per_m2": 3.27, "asymmetry": 0.5, "Vzz_axis": "at 59° to its shortest bond (to Ca)", "isotope": "69Ga", "quadrupole_coupling_size_MHz": 13.5, "highest_NQR_line_MHz": 7.04}, "Sn": {"Vzz_1e21_V_per_m2": 5.32, "asymmetry": 0.86}}}, "structure": {"cell": {"a": 19.304, "b": 5.31, "c": 7.276, "beta": 107.23}, "sites": [["Ca", "4i", 0.094, 0, 0.4352], ["Ca", "4i", 0.1547, 0, 0.9535], ["Ca", "4i", 0.292, 0, 0.7043], ["Ca", "4i", 0.4746, 0, 0.2096], ["Ga", "2a", 0, 0, 0], ["Sn", "4i", 0.3144, 0, 0.2873]], "relaxed_in": "r²SCAN", "starting_structure": "a calculated one from the Alexandria database"}, "ground_state": {"method": "r²SCAN", "program": "dft", "energy_above_hull_meV_per_atom": 52, "magnetic_order": "ferromagnetic"}, "notes_on_the_results": {"notes": ["At Ga, a coarser mesh of k-points changes the gradient by 15%.", "At Ca1, Ca2, Ca3, Ca4 and Sn, a coarser mesh of k-points may change the gradient by up to a quarter, or by 0.04 × 10²¹ V/m² where it is small.", "Where the asymmetry is near 1, Vzz's sign and axis say little.", "The remaining notes are on the crystal's structure and ground state.", "DFT often gives a metal weak moments that the real one lacks, so this one's may not be real."]}, "run_times": {"this_property": ["r²SCAN single point with electric field gradients, 2 runs (11 atoms, spin-polarised): 2.0 min (240 k-points) and 2.9 min (576 k-points) on 16 vCPUs (AMD EPYC).", "r²SCAN single point (11 atoms, 240 k-points, spin-polarised): 2.4 min on 16 vCPUs (AMD EPYC).", "Together these used 1.9 vCPU-hours."]}}